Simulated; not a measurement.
{"formula": "TiCoGe", "space_group": "P-62m", "property": "orbital make-up of the electronic states", "method": {"name": "r²SCAN, with Löwdin's projections of the states", "program": "our DFT code", "known_error": "In our tests on 61 crystals, our DFT code and VASP agreed within 0.05 eV on a centre and 1 point on a share nine times in ten, but another choice of orbitals often changes a share by 10 to 60% of itself, and typically moves a centre by 0.1 eV, or by 0.3 for an early metal's d and 0.7 for a metal's p."}, "notes": ["Our DFT code projects the states on free atoms' orbitals, made orthogonal by Löwdin's method, and our own script averages over energy, so counts and shares are approximate.", "A shell's centre is the mean energy of the middle 80% of its filled states, over all its element's atoms, and its marks are the means around their 10% and 90% points. Its count includes its share of the bonds, so a formally empty shell has one too.", "Energies are from the Fermi level, and states are counted down to −12 eV, or −17 for Ti 3d, Ge 4s and Ge 4p. A shell may have gaps between its marks, so its centre is a mean and needn't be a level. Weight in a distant band can pull a mark far out, and the centre too.", "Densities of states are of both spins, and are converged to about 5%, except beside narrow peaks and in dips. Those at the Fermi level are averaged over about 0.1 eV, so beside a steep edge they take in its tail.", "The rest of the states lies in shells that aren't named, such as most elements' outer s, or in no orbital, as between the atoms. Most metals' empty p shells aren't projected on, so their neighbours' counts and shares take in part of that weight.", "The remaining notes are on the crystal's structure and ground state.", "r²SCAN can give a metal moments that are too large, or that the real one lacks, and can choose the wrong order."], "structure": {"cell": {"a": 6.263, "c": 3.618}, "sites": [["Ti", "3f", 0.4211, 0, 0], ["Co", "3g", 0.7522, 0, 0.5], ["Ge", "1a", 0, 0, 0], ["Ge", "2d", "1/3", "2/3", 0.5]], "relaxed_in": "r²SCAN", "starting_structure": "a calculated one from the Materials Project"}, "values": {"filled_shells": {"Ti 3d": {"electrons_per_atom": 2.9, "centre_eV": -2.12, "lower_mark_eV": -5.5, "upper_mark_eV": -0.5}, "Co 3d": {"electrons_per_atom": 7.9, "centre_eV": -2.1, "lower_mark_eV": -3.9, "upper_mark_eV": -0.7}, "Ge 4s": {"electrons_per_atom": 1.4, "centre_eV": -9.66, "lower_mark_eV": -10.8, "upper_mark_eV": -6.3}, "Ge 4p": {"electrons_per_atom": 3.3, "centre_eV": -3.68, "lower_mark_eV": -5.7, "upper_mark_eV": -1.3}}, "states_at_the_fermi_level_per_eV_per_atom": 0.29, "mean_states_per_eV_per_atom_in_ranges_from_the_fermi_level": {"−1.5 to 0 eV": 0.93, "−0.3 to 0 eV": 0.56, "0 to 0.3 eV": 0.29, "0 to 1.5 eV": 0.92}, "shares_at_the_fermi_level_percent": {"Ti 3d": 43, "Co 3d": 40, "Ge 4p": 11, "Ge 4s": 1, "the rest": 4}, "states_at_the_fermi_level_per_eV_per_atom_of_its_element": {"Ti 3d": 0.38, "Co 3d": 0.35, "Ge 4s": 0.008, "Ge 4p": 0.099}}, "ground_state": {"method": "r²SCAN", "program": "our DFT code", "energy_above_hull_meV_per_atom": 0, "magnetic_order": "antiferromagnetic"}, "notes_on_the_results": {"notes": ["Within 1.5 eV of the Fermi level the density of states, per eV and atom and averaged over about 0.1 eV, is highest (1.62) at +0.90 eV. Within 1.5 eV of the Fermi level it is lowest (0.24) at +0.10 eV."]}, "run_times": {"this_property": ["Our DFT code, r²SCAN single point with density of states (18 atoms, 245 k-points, 1,296-point k-mesh for the density of states, spin-polarised): 92 s on 16 vCPUs (Intel Xeon)."]}}